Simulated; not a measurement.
{"formula": "VFeAl12", "space_group": "Amm2", "property": "Bader charges", "method": {"name": "r²SCAN, with Bader's analysis of the density", "program": "our DFT code", "known_error": "In our tests on over 100 crystals, our DFT code's and VASP's mean charges of an element differed by 0.01 e in the median, and by about 0.3 e at most, in perchlorates, where our DFT code's match a calculation with all the electrons."}, "notes": ["Sites are numbered by element in the order of the structure's list, and are given only where an element's atoms differ by 0.05 e or more.", "A Bader charge is not an oxidation state: in a salt it's usually smaller, and in an alloy it also counts how the atoms share the space.", "Our own script averages the atoms' charges, and gives any maximum of the density on a bond between two like atoms of a non-metal or metalloid to those atoms.", "Electrons between the atoms, as in an electride, count as an atom's unless the density has a maximum there.", "The remaining notes are on the crystal's structure and ground state.", "r²SCAN puts the magnetic metals Cr, Fe and Co too low in energy beside many of their compounds, so one that has been made can seem unstable, most of all where that element is among its competing phases."], "caution": "The crystal's structure or ground state is in some doubt; see the notes after the results.", "structure": {"cell": {"a": 8.859, "b": 7.549, "c": 6.461}, "sites": [["V", "2a", 0, 0, 0], ["Fe", "2b", 0.5, 0, 0.0814], ["Al", "4c", 0.1517, 0, 0.6736], ["Al", "4c", 0.3512, 0, 0.3917], ["Al", "4d", 0, 0.1877, 0.3246], ["Al", "4e", 0.5, 0.1821, 0.7496], ["Al", "8f", 0.2566, 0.1731, 0.033]], "relaxed_in": "r²SCAN", "starting_structure": "a guess, made by putting other elements into another crystal's structure, and relaxing or resizing it with learned potentials"}, "values": {"mean_charges_e": {"V": -0.9, "Fe": -4.5, "Al": 0.45}, "charges_of_unlike_sites_e": {"Al1": 0.03, "Al2": 0.42, "Al3": 0.4, "Al4": 0.84, "Al5": 0.51}, "mean_basin_volumes_Å3": {"V": 17.3, "Fe": 30.7, "Al": 14.0}}, "ground_state": {"method": "r²SCAN", "program": "our DFT code", "energy_above_hull_meV_per_atom": 67, "magnetic_order": "antiferromagnetic"}, "notes_on_the_results": {"notes": ["The remaining notes are on the crystal's structure and ground state.", "DFT often gives a metal weak moments that the real one lacks, so this one's may not be real."]}, "run_times": {"this_property": ["Our DFT code, r²SCAN single point with Bader charges (28 atoms, 240 k-points, spin-polarised): 3.2 min on 16 vCPUs (AMD EPYC)."]}}